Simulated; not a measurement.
{"formula": "YNi2B2C", "space_group": "I4/mmm", "property": "the elastic constants, and the bulk, shear and Young's moduli", "method": {"name": "small strains, starting from the crystal as relaxed in vdW-DF-cx", "program": "VASP 6.6.1", "run_in": "vdW-DF-cx", "as_run": ["VASP strained the relaxed crystal, in vdW-DF-cx."], "in_general": "The cell is strained slightly along each independent direction, its atoms are relaxed, and the elastic constants are read from the stresses, in the ground state's own method and magnetic order. The moduli are Hill's means for a dense polycrystal at 0 K. They say how a perfect crystal gives at first, and nothing of when it yields or breaks. Our DFT code, VASP or ABINIT gives the forces and stresses, and our own scripts fit the constants to them. Outside our DFT code they also relax the atoms, and they correct VASP's stress for its cutoff."}, "notes": ["VASP strained the relaxed crystal, in vdW-DF-cx."], "values": {"bulk_modulus_in_GPa": 196, "shear_modulus_in_GPa": 78, "Young's_modulus_in_GPa": 206}, "structure": {"cell": {"a": 3.514, "c": 10.363}, "sites": [["Y", "2a", 0, 0, 0], ["Ni", "4d", 0, 0.5, 0.25], ["B", "4e", 0, 0, 0.3556], ["C", "2b", 0, 0, 0.5]], "relaxed_in": "vdW-DF-cx", "starting_structure": "a calculated one from the Materials Project"}, "notes_on_the_results": {"notes": ["Elastic constants in GPa (atoms relaxed under strains of about 2%, x along a and y in the plane of a and b): C₁₁ = 295, C₁₂ = 149, C₁₃ = 148, C₃₃ = 280, C₄₄ = 63.2, C₆₆ = 136.", "A polycrystal, by Hill's mean: bulk modulus 196 GPa, shear modulus 77.6 GPa, Young's modulus 206 GPa, Poisson's ratio 0.32."]}, "run_times": {"this_calculation": ["The learned potential PET-OMat, finite-difference Hessian to precondition DFT's relaxation, 4 runs (6 atoms): 8 to 9 s each on 4 vCPUs (AMD EPYC), summing to 34 s.", "VASP, vdW-DF-cx relaxation in a fixed cell for the elastic constants, 4 runs (6 atoms, 19×19×19 k-mesh): from 21 min to 69 min (both of those: 3 steps) on 16 vCPUs (Intel Xeon), summing to 2.8 h.", "Together these used 44 vCPU-hours."]}}